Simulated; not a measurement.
{"series": "Guests put into the same voids of amorphous Ta₇₅Si₂₅, in which only the guest changes", "guest": "Pd", "host": "amorphous Ta₇₅Si₂₅", "what": "One extra Pd atom, put in turn into each cell's roomiest void and the roomiest that lies 4.5 Å or more from that, and the lowest way that was found out of the place in which it comes to rest. That can be the site of a host atom, which it has pushed away. These are single hops, often uphill or with neighbours moving too, and not a path across the film.", "method": "Plane-wave PAW DFT in our DFT code, in neutral cells at the host's own lattice, with a Gaussian smearing of 0.1 eV and no vibrational terms. r²SCAN relaxed the atoms to about 0.025 eV/Å, and ran climbing-image elastic bands to 0.06, at the one k-point (¼, ¼, ¼) and without the program's default test that a top has only one unstable direction. Its energies are single points with a search for lower electronic states, on a shifted 2×2×2 mesh, with a smooth cutoff centred on 510 eV, and are extrapolated to no smearing. PBEsol and RPBE have the same structures, scaled to the host's volume in that functional, with no relaxation or search of their own, so a very low barrier can come out negative. They start from r²SCAN's state, or for a foreign guest from V to Ni afresh, with a moment on it.", "search": "The learned potential PET-MAD-S 1.6 let the guest fall, up to six times, to any lower state that it found within 2 Å or behind a barrier under 0.3 eV. It then pulled it in up to 16 directions until it rested in a well 2 Å or more away, and relaxed up to six of those paths. r²SCAN ran up to four of the lowest. From r²SCAN's start, another learned potential then made bands to up to 32 points around the guest, and r²SCAN ran up to three of the lowest. Where r²SCAN met a lower start, both searches proposed again from there, for up to six rounds in all. r²SCAN's lowest band from the last start that moves the guest 1.8 Å or more is given, with any that ends in a well preferred. In 1 of the voids a like guest's result pointed to a much lower path or site, so its path, or its whole structure with this guest in its place, was tried too, with more rounds from any lower start. ", "definitions": "The solution energy is the cell's with the guest, less the host's and that of an atom of the guest's element. Where the host relaxed to a lower state once the guest was taken out, that state is the reference (host_settled_by_eV). The barrier is the path's top over its start, and the top over the element is the sum of those two. Any settling of the glass along the path counts in its top and end. An element's reference is its crystal, relaxed in each functional: face-centred cubic Pd (μB an atom: 0.4 in r²SCAN, 0.2 in PBEsol, 0.4 in RPBE, though the real metal is no magnet). A rate is (kT/h) exp(−barrier/kT), with that prefactor assumed, for a guest that is already at the start. It ignores the hop back, and so is no rate of diffusion. Neighbours lie within 0.45 Å of the sum of the two covalent radii. Charges and volumes are Bader's, and are null where the program warned of unstable basins at or beside the guest, and for Be, whose charges proved erratic. Moments are Hirshfeld's, and in a host that is otherwise no magnet a small one on the cell alone may be an artefact. atoms_near lists those within 3.6 Å of the guest, by their x, y and z from it in Å. band is at the one k-point, and gives each image's distance of the guest from its start in Å, and its energy in eV. Of the other bands, an unfinished one was usually stopped as too high, so its top is no saddle, and one to no well ends under 0.05 eV below its top. band's_warnings are the program's own codes. estimated_change_at_a_relaxed_volume_eV comes from the pressures and the bulk modulus, and isn't included in any value.", "lab_check": "This missed its check. It rests on three loose measurements of Cu's activation energy, with a mark of 25% on average. The last probably includes the energy of solution, and our mean top over the element is 58% under it. We found no value that we could use for amorphous Ta–N, Ta–Si–N, Ti–Si–N, W–N or a carbide. In 32 scored cases in metallic glasses the same barrier was on average 53% off, and too low in all. So these single hops' barriers and rates shouldn't be taken for those of long-range diffusion. No solution energy was checked.", "known_errors": "Sites differ, so in nitrides and carbides a case's mean solution energy has a standard error of about 0.24 eV (34% of its typical size), and its mean barrier one of 0.23 eV (18%). In other hosts those are 0.16 eV (26%) and 0.18 eV (16%). A missed path leaves a barrier too high, and a missed site leaves a solution energy too high and usually its barrier too low. A settling of the glass that no run exposed counts as binding, and leaves a solution energy too low. The later rounds of the search lowered the first round's top by over 0.1 eV in 161 of 791 voids. In 5% of hops the motion across the top is chiefly the host's, so the barrier of the guest's own step may differ. In 15 cases, a search twice as hard from another seed moved 90 solution energies by a mean of 0.24 eV (31% of their mean size): 22 down and 14 up by over 0.1 eV, and at worst by 2.0. It moved 88 barriers by a mean of 0.29 eV (22% of their mean size): 22 down and 24 up by over 0.1 eV, and at worst by 2.5. It moved those 15 cases' mean barriers by a mean of 0.16 eV (12% of their mean size). Going from the one k-point to the mesh moved 1309 barriers of voids and vacancies by a mean of 0.05 eV (5% of their mean size), and a 3×3×3 mesh then moved 16 voids' barriers by a mean of 0.02 eV (1% of their mean size). VASP's r²SCAN, on the same structures, differed from 23 barriers by a mean of 0.005 eV (0.5% of their mean size). The test of a top's order left 13 voids' barriers unchanged, 12 of them in metallic glasses. Three more, in trial cells of nitrides, gave no comparison, as the repeat found a lower start. No larger cell was tried.", "the_host": {"cells": "3 periodic cells with no surface, chosen from four or five for a low energy and no strong Bragg peak, though so small a cell can be partly ordered or demixed. Learned potentials quenched them from the melt (NEP89, under 1 GPa, at about 4 and 60 K/ps). The learned PET-MAD-S 1.6 annealed each briefly and kept whichever of 770 or more local disturbances, swaps of unlike atoms among them, lowered it, and r²SCAN relaxed it to about zero stress. Such a glass can still settle further, and a deposited film can be more porous, less pure or crystalline.", "atoms_in_a_cell": {"Si": 25, "Ta": 75}, "in_r²SCAN_without_spin": {"density_g_cm3": 13.92, "one_cell's_rough_bulk_modulus_GPa": 210, "states_at_the_Fermi_level_per_eV_and_atom": 0.59, "mean_Bader_charges_e": {"Si": -1.31, "Ta": 0.44}}}, "over_the_voids": {"solution_energy_eV": {"count": 6, "mean": {"r²SCAN": 0.59, "PBEsol": 0.44, "RPBE": 0.52}, "r²SCAN's_range": [0.19, 0.92], "r²SCAN's_standard_error": 0.13, "methods'_agreement_beyond_0.05_eV": {"on_each_member's_sign": {"agree": 6, "disagree": 0}, "on_each_pair's_order": {"agree": 13, "disagree": 0, "too_close_to_tell": 2}}}, "barrier_eV": {"count": 6, "mean": {"PBEsol": 1.08, "RPBE": 1.04}, "r²SCAN's_range": [0.27, 2.58], "r²SCAN's_standard_error": 0.33, "methods'_agreement_beyond_0.05_eV": {"on_each_member's_sign": {"agree": 6, "disagree": 0}, "on_each_pair's_order": {"agree": 15, "disagree": 0}}}, "top_over_the_element_eV": {"count": 6, "mean": {"r²SCAN": 1.74, "PBEsol": 1.52, "RPBE": 1.56}, "r²SCAN's_range": [1.18, 3.36], "r²SCAN's_standard_error": 0.33, "methods'_agreement_beyond_0.05_eV": {"on_each_member's_sign": {"agree": 6, "disagree": 0}, "on_each_pair's_order": {"agree": 14, "disagree": 0, "too_close_to_tell": 1}}}}, "voids": [{"cell": 1, "solution_energy_eV": {"r²SCAN": 0.92, "PBEsol": 0.68, "RPBE": 0.81}, "barrier_eV": {"r²SCAN": 0.27, "PBEsol": 0.26, "RPBE": 0.23}, "top_over_the_element_eV": {"r²SCAN": 1.18, "PBEsol": 0.94, "RPBE": 1.04}, "end_over_start_eV": {"r²SCAN": 0.12, "PBEsol": 0.19, "RPBE": 0.06}, "log10_of_the_hop's_rate_per_s": {"100 °C": {"r²SCAN": 9.3, "PBEsol": 9.3, "RPBE": 9.8, "spread": 0.5}, "400 °C": {"r²SCAN": 11.1, "PBEsol": 11.2, "RPBE": 11.4, "spread": 0.3}}, "in_r²SCAN": {"start's_distance_from_the_void_Å": 1.6, "at_the_start": {"neighbours": {"Si": {"count": 2, "shortest_Å": 2.53, "mean_Å": 2.6}, "Ta": {"count": 9, "shortest_Å": 2.45, "mean_Å": 2.85}}, "charge_e": -1.18, "volume_Å³": 17.8, "moment_μB": 0.0}, "host_atoms_displaced_over_1_Å_at_the_start": {}, "rise_in_the_cell's_pressure_on_insertion_GPa": 2.07, "estimated_change_at_a_relaxed_volume_eV": {"solution_energy": -0.11, "barrier": 0.0}, "at_the_top": {"neighbours": {"Si": {"count": 2, "shortest_Å": 2.34, "mean_Å": 2.42}, "Ta": {"count": 9, "shortest_Å": 2.49, "mean_Å": 2.92}}, "charge_e": -1.29, "volume_Å³": 18.5, "moment_μB": 0.0, "atoms_near": "Si -1.12 0.77 -1.91; Ta 1.43 -1.63 1.21; Si 1.84 1.32 1.05; Ta -0.78 2.19 0.90; Ta -0.63 -2.47 -0.87; Ta 1.16 2.29 -1.43; Ta 0.82 -0.88 -2.69; Ta 2.93 0.13 -0.86; Ta -1.54 -2.10 1.78; Ta -3.18 0.42 -0.11; Ta 0.52 0.97 3.13"}, "moving_most_across_the_top": "Ta, 7.2 Å from the guest", "at_the_end": {"neighbours": {"Si": {"count": 2, "shortest_Å": 2.44, "mean_Å": 2.57}, "Ta": {"count": 9, "shortest_Å": 2.47, "mean_Å": 2.9}}, "charge_e": -1.19, "volume_Å³": 18.3, "moment_μB": 0.0}, "jump_Å": 2.75, "neighbours_left_behind": 6, "other_atoms_that_moved_over_1_Å": ["Ta 1.2", "Ta 1.2"], "band": [[0.0, 0.0], [0.5, 0.15], [0.9, 0.26], [1.3, 0.21], [1.6, 0.31], [1.9, 0.38], [2.1, 0.46], [2.2], [2.3, 0.43], [2.5, 0.34], [2.8, 0.24]], "other_bands'_tops_eV": ["0.66", "2.39 (unfinished)"], "proposed_paths_that_gave_no_band": 1, "moved_with_spin": false, "rise_in_the_cell's_pressure_from_start_to_top_GPa": 0.0}}, {"cell": 1, "solution_energy_eV": {"r²SCAN": 0.46, "PBEsol": 0.31, "RPBE": 0.35}, "barrier_eV": {"PBEsol": 1.24, "RPBE": 1.18}, "top_over_the_element_eV": {"PBEsol": 1.55, "RPBE": 1.53}, "end_over_start_eV": {"PBEsol": 0.09, "RPBE": 0.17}, "log10_of_the_hop's_rate_per_s": {"100 °C": {"r²SCAN": -4.0, "PBEsol": -3.8, "RPBE": -3.0, "spread": 1.0}, "400 °C": {"r²SCAN": 3.8, "PBEsol": 3.9, "RPBE": 4.3, "spread": 0.5}}, "in_r²SCAN": {"start's_distance_from_the_void_Å": 1.0, "at_the_start": {"neighbours": {"Si": {"count": 3, "shortest_Å": 2.28, "mean_Å": 2.46}, "Ta": {"count": 8, "shortest_Å": 2.52, "mean_Å": 2.89}}, "charge_e": -1.35, "volume_Å³": 17.7, "moment_μB": 0.0}, "host_atoms_displaced_over_1_Å_at_the_start": {}, "rise_in_the_cell's_pressure_on_insertion_GPa": 1.93, "estimated_change_at_a_relaxed_volume_eV": {"solution_energy": -0.1, "barrier": -0.05}, "at_the_top": {"neighbours": {"Si": {"count": 2, "shortest_Å": 2.33, "mean_Å": 2.38}, "Ta": {"count": 6, "shortest_Å": 2.5, "mean_Å": 2.71}}, "charge_e": -1.3, "volume_Å³": 18.1, "moment_μB": 0.0}, "moving_most_across_the_top": "the guest", "at_the_end": {"neighbours": {"Si": {"count": 2, "shortest_Å": 2.39, "mean_Å": 2.66}, "Ta": {"count": 9, "shortest_Å": 2.52, "mean_Å": 2.86}}, "charge_e": -1.2, "volume_Å³": 17.6, "moment_μB": 0.0}, "jump_Å": 2.31, "neighbours_left_behind": 6, "other_atoms_that_moved_over_1_Å": ["Ta 1.0"], "band": [[0.0, 0.0], [0.1, 0.1], [0.2, 0.3], [0.5, 0.6], [1.0, 1.05], [1.4, 1.33], [1.6, 1.11], [2.0, 0.57], [2.1, 0.36], [2.3, 0.3], [2.3, 0.26]], "other_bands'_tops_eV": ["1.33", "1.36", "1.36", "1.71 (unfinished)", "2.40 (unfinished)"], "moved_with_spin": false, "rise_in_the_cell's_pressure_from_start_to_top_GPa": 0.42}}, {"cell": 2, "solution_energy_eV": {"r²SCAN": 0.19, "PBEsol": 0.06, "RPBE": 0.14}, "barrier_eV": {"r²SCAN": 1.16, "PBEsol": 1.13, "RPBE": 1.06}, "top_over_the_element_eV": {"r²SCAN": 1.35, "PBEsol": 1.19, "RPBE": 1.19}, "end_over_start_eV": {"r²SCAN": 0.38, "PBEsol": 0.46, "RPBE": 0.4}, "log10_of_the_hop's_rate_per_s": {"100 °C": {"r²SCAN": -2.7, "PBEsol": -2.3, "RPBE": -1.4, "spread": 1.3}, "400 °C": {"r²SCAN": 4.5, "PBEsol": 4.7, "RPBE": 5.2, "spread": 0.7}}, "host_settled_by_eV": {"r²SCAN": 0.09}, "in_r²SCAN": {"start's_distance_from_the_void_Å": 0.6, "at_the_start": {"neighbours": {"Si": {"count": 4, "shortest_Å": 2.31, "mean_Å": 2.53}, "Ta": {"count": 7, "shortest_Å": 2.54, "mean_Å": 2.92}}, "charge_e": -1.24, "volume_Å³": 17.4, "moment_μB": 0.0, "atoms_near": "Si 1.76 0.10 -1.49; Si -2.37 0.49 0.38; Si 0.67 2.11 1.12; Ta -1.31 -2.17 -0.15; Ta -1.00 1.89 -1.53; Ta 2.24 -0.03 1.51; Ta -1.08 -0.18 2.63; Si 0.60 -2.16 1.80; Ta 1.66 -2.52 -0.65; Ta -0.04 -1.38 -2.82; Ta 1.78 2.79 -1.18"}, "host_atoms_displaced_over_1_Å_at_the_start": {}, "rise_in_the_cell's_pressure_on_insertion_GPa": 1.83, "estimated_change_at_a_relaxed_volume_eV": {"solution_energy": -0.09, "barrier": -0.02}, "at_the_top": {"neighbours": {"Si": {"count": 3, "shortest_Å": 2.4, "mean_Å": 2.51}, "Ta": {"count": 8, "shortest_Å": 2.51, "mean_Å": 2.95}}, "charge_e": -1.21, "volume_Å³": 18.2, "moment_μB": 0.0, "atoms_near": "Si 0.57 2.33 -0.17; Si 0.97 -1.20 -1.92; Ta 1.90 -1.41 0.84; Ta -1.29 0.45 -2.29; Ta -1.92 1.66 0.85; Si -2.59 -0.62 -0.30; Ta -1.41 -1.36 1.96; Ta 1.49 1.40 -2.24; Ta 0.43 0.70 2.99; Ta 2.84 1.68 0.84; Ta -1.33 -3.01 -0.87"}, "moving_most_across_the_top": "Si, 2.4 Å from the guest", "at_the_end": {"neighbours": {"Si": {"count": 2, "shortest_Å": 2.5, "mean_Å": 2.62}, "Ta": {"count": 9, "shortest_Å": 2.59, "mean_Å": 2.93}}, "charge_e": -1.1, "volume_Å³": 18.7, "moment_μB": 0.0}, "jump_Å": 2.18, "neighbours_left_behind": 5, "other_atoms_that_moved_over_1_Å": ["Si 2.5"], "band": [[0.0, 0.0], [0.4, 0.28], [0.8, 0.68], [1.1, 0.94], [1.4, 1.12], [1.7, 0.93], [2.0, 0.54], [2.2, 0.32]], "other_bands'_tops_eV": ["1.12", "1.98", "2.00 (unfinished)", "2.01 (unfinished)"], "moved_with_spin": false, "rise_in_the_cell's_pressure_from_start_to_top_GPa": 0.17}}, {"cell": 2, "took_the_site_of_a_host_atom": "Si", "solution_energy_eV": {"r²SCAN": 0.78, "PBEsol": 0.7, "RPBE": 0.7}, "barrier_eV": {"r²SCAN": 2.58, "PBEsol": 2.3, "RPBE": 2.29}, "top_over_the_element_eV": {"r²SCAN": 3.36, "PBEsol": 3.0, "RPBE": 2.98}, "end_over_start_eV": {"r²SCAN": 2.17, "PBEsol": 1.92, "RPBE": 1.91}, "log10_of_the_hop's_rate_per_s": {"100 °C": {"r²SCAN": -22.0, "PBEsol": -18.1, "RPBE": -18.0, "spread": 4.0}, "400 °C": {"r²SCAN": -6.2, "PBEsol": -4.0, "RPBE": -4.0, "spread": 2.2}}, "in_r²SCAN": {"start's_distance_from_the_void_Å": 1.7, "at_the_start": {"neighbours": {"Ta": {"count": 9, "shortest_Å": 2.53, "mean_Å": 2.8}}, "charge_e": -1.33, "volume_Å³": 19.3, "moment_μB": 0.0}, "host_atoms_displaced_over_1_Å_at_the_start": {"Si": 3}, "rise_in_the_cell's_pressure_on_insertion_GPa": 2.0, "estimated_change_at_a_relaxed_volume_eV": {"solution_energy": -0.11, "barrier": -0.04}, "at_the_top": {"neighbours": {"Si": {"count": 2, "shortest_Å": 2.45, "mean_Å": 2.46}, "Ta": {"count": 8, "shortest_Å": 2.47, "mean_Å": 2.84}}, "charge_e": -1.35, "volume_Å³": 18.3, "moment_μB": 0.0, "atoms_near": "Si 0.95 1.39 1.77; Ta -1.21 2.11 -0.47; Si 1.87 -1.17 1.13; Ta 0.44 -2.05 -1.44; Ta -1.67 0.63 2.06; Ta 2.58 0.18 -1.06; Ta -0.72 -2.21 1.64; Ta -0.89 -0.12 -2.80; Ta -2.61 -1.42 -0.43; Si 1.08 1.91 -2.51; Ta 1.73 2.88 -0.21"}, "moving_most_across_the_top": "Si, 2.4 Å from the guest", "at_the_end": {"neighbours": {"Si": {"count": 2, "shortest_Å": 2.32, "mean_Å": 2.42}, "Ta": {"count": 9, "shortest_Å": 2.58, "mean_Å": 2.94}}, "charge_e": -1.21, "volume_Å³": 18.4, "moment_μB": 0.0}, "jump_Å": 3.52, "neighbours_left_behind": 5, "other_atoms_that_moved_over_1_Å": ["Si 2.0", "Ta 1.8", "Ta 1.2", "Ta 1.1"], "band": [[0.0, 0.0], [0.5, 0.62], [1.0, 1.33], [1.4, 1.48], [1.7, 1.76], [2.3, 1.8], [2.5, 1.95], [2.9, 2.56], [3.3, 2.41], [3.5, 2.3], [3.5, 2.24]], "other_bands'_tops_eV": ["2.73", "2.88", "1.81 (to no well)", "2.27 (to no well)", "2.88 (unfinished)"], "proposed_paths_that_gave_no_band": 1, "moved_with_spin": false, "rise_in_the_cell's_pressure_from_start_to_top_GPa": 0.32}}, {"cell": 3, "solution_energy_eV": {"r²SCAN": 0.91, "PBEsol": 0.78, "RPBE": 0.91}, "barrier_eV": {"r²SCAN": 0.56, "PBEsol": 0.54, "RPBE": 0.54}, "top_over_the_element_eV": {"r²SCAN": 1.48, "PBEsol": 1.32, "RPBE": 1.45}, "end_over_start_eV": {"r²SCAN": -0.85, "PBEsol": -0.88, "RPBE": -0.83}, "log10_of_the_hop's_rate_per_s": {"100 °C": {"r²SCAN": 5.3, "PBEsol": 5.6, "RPBE": 5.6, "spread": 0.3}, "400 °C": {"r²SCAN": 8.9, "PBEsol": 9.1, "RPBE": 9.1, "spread": 0.2}}, "in_r²SCAN": {"start's_distance_from_the_void_Å": 1.0, "at_the_start": {"neighbours": {"Ta": {"count": 9, "shortest_Å": 2.45, "mean_Å": 2.77}}, "charge_e": -1.55, "volume_Å³": 19.1, "moment_μB": 0.0, "atoms_near": "Ta 1.42 -1.99 0.20; Ta -2.32 -1.02 -0.03; Ta 1.01 2.34 0.54; Ta 1.05 0.08 2.44; Ta -1.16 1.78 -1.63; Ta -1.69 1.46 1.65; Ta -0.40 -0.96 -2.61; Ta 2.07 0.46 -2.06; Si 2.98 0.44 0.44; Ta -0.88 -2.68 2.02"}, "host_atoms_displaced_over_1_Å_at_the_start": {"Ta": 1}, "rise_in_the_cell's_pressure_on_insertion_GPa": 1.95, "estimated_change_at_a_relaxed_volume_eV": {"solution_energy": -0.1, "barrier": -0.03}, "at_the_top": {"neighbours": {"Ta": {"count": 9, "shortest_Å": 2.44, "mean_Å": 2.87}}, "charge_e": -1.33, "volume_Å³": 20.0, "moment_μB": 0.0, "atoms_near": "Ta -1.66 -1.75 -0.39; Ta 1.68 -2.02 -0.13; Ta -0.54 1.57 -2.04; Ta 1.56 2.11 0.26; Ta 1.53 -0.13 2.16; Ta -1.42 2.24 0.87; Ta 0.15 -1.14 -2.89; Si -2.22 -0.44 -2.52; Ta -2.74 -0.77 1.83; Si 3.48 0.24 0.16; Ta 2.60 0.27 -2.36; Ta -0.34 -3.05 1.84; Ta -3.39 1.03 -0.60"}, "moving_most_across_the_top": "the guest", "at_the_end": {"neighbours": {"Si": {"count": 1, "shortest_Å": 2.69, "mean_Å": 2.69}, "Ta": {"count": 9, "shortest_Å": 2.48, "mean_Å": 2.86}}, "charge_e": -1.34, "volume_Å³": 19.7, "moment_μB": 0.0}, "jump_Å": 2.44, "neighbours_left_behind": 4, "other_atoms_that_moved_over_1_Å": [], "band": [[0.0, 0.0], [0.1, 0.3], [0.2, 0.5], [0.2, 0.61], [0.6], [1.1, 0.49], [1.5, -0.04], [1.9, -0.68], [2.1, -0.97], [2.2, -0.9], [2.4, -0.86]], "band's_warnings": ["neb_end_point"], "other_bands'_tops_eV": ["0.72", "0.72", "0.72", "0.86", "1.35 (unfinished)"], "moved_with_spin": false, "rise_in_the_cell's_pressure_from_start_to_top_GPa": 0.24}}, {"cell": 3, "solution_energy_eV": {"r²SCAN": 0.29, "PBEsol": 0.12, "RPBE": 0.23}, "barrier_eV": {"r²SCAN": 1.06, "PBEsol": 1.03, "RPBE": 0.96}, "top_over_the_element_eV": {"r²SCAN": 1.35, "RPBE": 1.19}, "end_over_start_eV": {"r²SCAN": -0.4, "PBEsol": -0.35, "RPBE": -0.39}, "log10_of_the_hop's_rate_per_s": {"100 °C": {"r²SCAN": -1.4, "PBEsol": -1.1, "RPBE": 0.0, "spread": 1.4}, "400 °C": {"r²SCAN": 5.2, "PBEsol": 5.4, "RPBE": 6.0, "spread": 0.8}}, "in_r²SCAN": {"start's_distance_from_the_void_Å": 0.8, "at_the_start": {"neighbours": {"Si": {"count": 2, "shortest_Å": 2.36, "mean_Å": 2.37}, "Ta": {"count": 8, "shortest_Å": 2.58, "mean_Å": 2.77}}, "charge_e": -1.53, "volume_Å³": 18.1, "moment_μB": 0.0, "atoms_near": "Si 2.07 -0.79 0.82; Si 0.11 0.57 -2.32; Ta 1.21 1.94 1.18; Ta -0.23 -2.18 1.36; Ta -1.45 2.11 -0.60; Ta -1.85 -1.08 -1.80; Ta 1.14 -2.08 -1.49; Ta -2.68 -0.63 0.88; Ta -0.96 0.90 2.60; Ta 2.57 0.47 -1.44"}, "host_atoms_displaced_over_1_Å_at_the_start": {"Ta": 1}, "rise_in_the_cell's_pressure_on_insertion_GPa": 1.97, "estimated_change_at_a_relaxed_volume_eV": {"solution_energy": -0.1, "barrier": -0.01}, "at_the_top": {"neighbours": {"Si": {"count": 1, "shortest_Å": 2.49, "mean_Å": 2.49}, "Ta": {"count": 9, "shortest_Å": 2.53, "mean_Å": 2.89}}, "charge_e": -1.22, "volume_Å³": 18.8, "moment_μB": 0.0}, "moving_most_across_the_top": "Si, 2.5 Å from the guest", "at_the_end": {"neighbours": {"Si": {"count": 1, "shortest_Å": 2.46, "mean_Å": 2.46}, "Ta": {"count": 9, "shortest_Å": 2.59, "mean_Å": 2.77}}, "charge_e": -1.44, "volume_Å³": 18.7, "moment_μB": 0.0}, "jump_Å": 2.27, "neighbours_left_behind": 4, "other_atoms_that_moved_over_1_Å": ["Si 2.6", "Ta 1.2"], "band": [[0.0, 0.0], [0.1, 0.08], [0.2, 0.37], [0.3, 0.6], [0.4, 0.81], [0.7, 0.74], [1.0, 0.92], [1.4, 1.12], [1.8, 0.75], [2.2, -0.19], [2.3, -0.46]], "other_bands'_tops_eV": ["1.58 (unfinished)", "1.66 (unfinished)", "1.69 (unfinished)", "2.40 (unfinished)"], "moved_with_spin": false, "rise_in_the_cell's_pressure_from_start_to_top_GPa": 0.11}}], "run_times": ["a search for paths on the learned potential PET-MAD-S 1.6 (101 atoms): 2,862 s on 16 vCPUs (Intel Xeon).", "r²SCAN relaxations and elastic bands in our DFT code, for a guest in a void, 17 runs (101 atoms): 43 to 129 s each on one H100.", "searches for saddles and their ends with a learned potential, and not DFT, 7 runs (101 atoms): 49 to 169 s each on one shared H100.", "a search for paths on the learned potential PET-MAD-S 1.6, 3 runs (101 atoms): 1,275 to 1,661 s each on 4 vCPUs (AMD EPYC).", "searches for lower electronic states, and single points in r²SCAN, PBEsol and RPBE, in our DFT code, 8 runs (100 to 101 atoms): 50 to 159 s each on one H100.", "r²SCAN relaxation of an element's crystal in our DFT code (1 atoms): 9 s on 8 vCPUs (AMD EPYC).", "PBEsol relaxation of an element's crystal in our DFT code (1 atoms): 9 s on 8 vCPUs (AMD EPYC).", "RPBE relaxation of an element's crystal in our DFT code (1 atoms): 8 s on 8 vCPUs (AMD EPYC).", "searches for lower electronic states, and single points in r²SCAN, PBEsol and RPBE, in our DFT code, 2 runs (100 atoms): 44 to 47 s each on one H200."]}